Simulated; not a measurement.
{"formula": "Na2AgPSe4", "space_group": "I-4", "property": "band gap", "method": {"name": "HSE06, without phonons or spin–orbit coupling, but for the values that name the coupling", "program": "dft", "known_error": "In our tests on 80 compounds of Cu or Ag, HSE06 missed the measured gap by 0.35 eV on average, and was usually too narrow."}, "notes": ["Coordinates of k are in the reciprocal axes of the conventional cell."], "values": {"band_gap_eV": 1.83, "gap_type": "direct", "valence_top_at": "zone-boundary point k = (0, 0, 1)", "conduction_bottom_at": "zone-boundary point k = (0, 0, 1)", "least_direct_gap_eV": 1.83, "band_gap_with_spin_orbit_eV": 1.82}, "structure": {"cell": {"a": 7.344, "c": 7.401}, "sites": [["Na", "2a", 0, 0, 0], ["Na", "2c", 0, 0.5, 0.25], ["Ag", "2b", 0, 0, 0.5], ["P", "2d", 0, 0.5, 0.75], ["Se", "8g", 0.1652, 0.3117, 0.5822]], "relaxed_in": "r²SCAN+rVV10", "starting_structure": "a calculated one from the Alexandria database"}, "ground_state": {"method": "r²SCAN+rVV10", "program": "dft", "energy_above_hull_meV_per_atom": 35, "band_gap_eV": 1.27, "magnetic_order": "none"}, "notes_on_the_results": {"notes": ["The gap with spin–orbit coupling is HSE06's, less the 0.01 eV that the coupling takes from the gap in r²SCAN on this structure."]}, "run_times": {"this_property": ["HSE06 single point with band energies (8 atoms, 108 k-points, bands at 1 k-point): 10 s on 16 vCPUs (AMD EPYC).", "r²SCAN single point, 2 runs (8 atoms): 4 s (45 k-points) and 17 s (192 k-points) on 4 vCPUs.", "r²SCAN single point with band energies, 2 runs (8 atoms, 45 k-points): 4 s (bands at 3 k-points) and 8 s (bands at 42 k-points) on 4 vCPUs (AMD EPYC).", "r²SCAN+SOC single point with band energies (8 atoms, 45 k-points, with a search for the band edges over many further k-points): 14 s on 16 vCPUs (AMD EPYC).", "Together these used 8.6 vCPU-minutes.", "Of these, the runs added for a study of the band edges with spin–orbit coupling (methods run: r²SCAN, r²SCAN+SOC) used 5.9 vCPU-minutes.", "A calculation may also rest on runs that weren't added for it."]}}